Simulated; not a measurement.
{"formula": "Ti7MoN8", "space_group": "Fm-3m", "property": "vacancy", "of": {"defect": "N vacancy", "charge": 0}, "method": {"name": "r²SCAN supercell, relaxed in a fixed cell", "program": "dft", "known_error": "In 25 pure metals the vacancy's energy was 0.3 eV from the measured one on average and up to 1.1 eV off; no alloy or metallic compound was checked, and of magnetic compounds only two oxides, whose O vacancies were 0.3 and 0.9 eV too high."}, "notes": ["An element's sites are numbered in the order in which the structure lists them."], "values": {"formation_energy_with_its_atom_put_in_its_element_eV": null, "element_as": null, "change_of_net_moment_muB": null}, "structure": {"cell": {"a": 8.484}, "sites": [["Ti", "4a", 0, 0, 0], ["Ti", "24d", 0, 0.25, 0.25], ["Mo", "4b", 0.5, 0.5, 0.5], ["N", "8c", 0.25, 0.25, 0.25], ["N", "24e", 0.2448, 0, 0]], "relaxed_in": "r²SCAN", "starting_structure": "an ordered model of a disordered alloy, made by putting other elements into a structure from the Materials Project or the Crystallography Open Database and relaxing it with the learned potential PET-OMat"}, "ground_state": {"method": "r²SCAN", "program": "dft", "energy_above_hull_meV_per_atom": 29, "magnetic_order": "none"}, "notes_on_the_results": {"notes": ["Its energy isn't settled. The crystal itself has a lower form, into which the defect lets it relax. With the atom put back, the supercell of 96 atoms relaxes to 3 meV per atom under the crystal, or 0.27 eV in all. There Mo has moved furthest, by 0.13 Å, and to within 0.1 Å the space group is Cm. In a metal, so small a gain may come from the sampling of k-points. In a supercell of 96 atoms that repeats every 10.4 Å, the calculation gave 2.42 eV for the vacancy on N2, against N₂ molecules. The vacancy is set against the supercell relaxed without it, which lies 0.27 eV under the undistorted crystal. A lone vacancy's energy in this crystal may be very different, so nothing here counts as a value. A learned potential (PET-OMat) gave DFT its first guess."]}, "run_times": {"this_property": ["The learned potential PET-OMat, relaxations of a supercell with a vacancy (95 atoms, 2 defect positions): 35 s on 16 vCPUs (Intel Xeon).", "r²SCAN relaxation in a fixed cell, 3 runs (3×3×3 k-mesh): from 2.1 min (96 atoms, 6 steps) to 4.2 min (95 atoms, 11 steps) on 16 vCPUs (AMD EPYC), summing to 9.5 min.", "r²SCAN single point, 8 runs: from 66 s (95 atoms, 3×3×3 k-mesh) to 5.6 min (96 atoms, 180 k-points) on 16 vCPUs (AMD EPYC), summing to 24 min.", "r²SCAN single point, 2 runs (16 atoms): 11 s (162 k-points) and 52 s (1,080 k-points) on 4 vCPUs (AMD EPYC).", "Together these used 9.1 vCPU-hours.", "Its runs, timed or not, include those on the perfect crystal, but not any shared ones behind its element's energy."]}}